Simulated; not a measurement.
{"formula": "Rb2OsF6", "space_group": "P-3m1", "property": "band gap", "method": {"name": "HSE06, without phonons or spin–orbit coupling", "program": "dft", "known_error": "In our one test on a magnet of a 4d or 5d metal HSE06's gap was about 2 eV wider than the measured one, and in 44 magnetic insulators of 3d metals it missed by 0.7 eV on average."}, "notes": ["Whether the gap is direct is judged in the zone of the magnetic cell, which is twice as large as the crystal's primitive cell and folds its bands.", "Spin–orbit coupling, which is left out, may change this gap.", "The remaining notes are on the crystal's structure and ground state.", "The magnetic orders were compared without spin–orbit coupling, which is strong on Os, and can change which is lowest.", "r²SCAN can choose the wrong magnetic order, or give one to a crystal that really has none."], "caution": "The crystal's structure or ground state is in some doubt; see the notes after the results.", "structure": {"cell": {"a": 5.989, "c": 4.738}, "sites": [["Rb", "2d", "1/3", "2/3", 0.2915], ["Os", "1a", 0, 0, 0], ["F", "6i", 0.1582, 0.8418, 0.7767]], "relaxed_in": "r²SCAN", "starting_structure": "a calculated one, made by putting other elements into a structure from the Materials Project or the Crystallography Open Database and relaxing it with the learned potential PET-OMat"}, "values": {"band_gap_eV": 2.34, "gap_type": "direct", "least_direct_gap_eV": 2.34, "band_gap_with_spin_orbit_eV": null}, "ground_state": {"method": "r²SCAN", "program": "dft", "energy_above_hull_meV_per_atom": 0, "band_gap_eV": 0.76, "band_gap_with_spin_orbit_eV": 0.74, "magnetic_order": "antiferromagnetic"}, "notes_on_the_results": {"notes": ["HSE06 with spin–orbit coupling isn't set up here for magnets. The change that the coupling makes in r²SCAN would leave a gap of 2.32 eV, but what it does to this partly filled shell there needn't hold in HSE06.", "The remaining notes are on the crystal's structure and ground state.", "In its magnetic order, a distortion strains the crystal by up to 2.1% and shifts atoms by up to 0.09 Å, which is averaged out in the structure that is given.", "By the formula's charges, its Os has four 5d electrons, and in an octahedron spin–orbit coupling usually leaves such an ion with no moment (J = 0). So the real crystal may well have no moments on Os, and no order of them. In our tests K₂OsBr₆ and Ba₂YIrO₆ kept their moments even with the coupling, though both are really non-magnetic (Warzanowski et al., doi:10.1103/PhysRevB.108.125120, 2023; and Hammerath et al., arXiv:1707.06027, 2017)."]}, "run_times": {"this_property": ["HSE06 single point with band energies (18 atoms, 30 k-points, bands at 6 k-points, spin-polarised): 41 s on 16 vCPUs (AMD EPYC)."]}}